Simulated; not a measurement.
{"film": "amorphous In–Ga–Zn oxide (In:Ga:Zn = 2:1:2)", "defect": "one H in an oxygen vacancy", "method": "Plane-wave PAW DFT in VASP 6.6.1, with the potentials In_d, Ga_d_GW, Zn, O and H, at 450 eV, in a periodic amorphous cell of about 72 metal atoms, made self-consistent at the one k-point (¼, ¼, ¼). Each run begins with a rough one in PBEsol, which in a charged cell gives a BRMIX warning, as it starts from neutral atoms. Every run is a single point at a structure that r²SCAN relaxed in our DFT code, in a cell that a learned potential had quenched. A defect's structure is a minimum from a search about one site. It needn't be the lowest there, nor its charge the stable one. The cell has one defect for about 100 O, and a uniform background cancels any charge. Its O are matched to the perfect film's by the least movement, which also names any vacant site, and a distance from the defect is from the nearest of that site and its H. r²SCAN and LAK are meta-GGAs, and HSE06 is a screened hybrid. A quadrupole coupling, as NMR sees it, is C_Q = eQV_zz/h, where V_zz is the largest principal value in size of the electric field gradient at the nucleus, with the atoms at rest and no spin. η is that tensor's asymmetry, from 0 to 1, and near 1 the sign of C_Q means little. Q is 2.85783 for ²H, −25.58 for ¹⁷O, 772 for ¹¹⁵In, 107 for ⁷¹Ga and 122 for ⁶⁷Zn, in mb (Pyykkö, Mol. Phys. 116, 1328, 2018), the last good to 8%. The cores are frozen, so their polarisation is left out. The atoms described are any H, any hydroxyl's O, the nearest metal to any H on metal and, where electrons are trapped, the nearby metal or pair of metals whose spheres gain most s electrons in r²SCAN. Beside an H, those must also match the metals that hold the electrons in our DFT code. If that leaves no O or no metal, the most changed one is added, which is that within 4 Å whose 1s level the defect moves most, up or down. In, Ga and Zn count as bonded to O within 2.65, 2.35 and 2.5 Å, and to H within 2.45, 2.2 and 2.25, and H to O within 1.3.", "film's_making": "The film is modelled by 7 cubic, periodic and stoichiometric cells of 161 atoms, with no surface and no hydrogen of their own. A learned potential cooled each from a melt, at 10 K/ps from 1,900 to 700 K, at no pressure. 1 more of this film's cells was dropped for beginning to crystallise. r²SCAN relaxed the cells to zero pressure, though a cube keeps a shear stress of about 1 GPa, and aged them: it put a vacancy (neutral, and +2) or a proton at each O, or a hydride beside each metal atom, relaxed, undid that and relaxed again, and kept any form that was over 0.04 eV lower with no O–O or metal–metal bond. A wider search can still find lower ones. A sputtered or ALD film isn't made so, and its structure may differ.", "known_errors": "Against PySCF's r²SCAN with all electrons in 11 small molecules, the gradients at In, Ga and Zn were on average 10 to 12% too small with the usual potentials, and 2 to 4% with semicore ones, which free the next s and p shells. With either they were about 4% too small at O, and 3% too large at H. In four cells of amorphous InGaZnO₄, semicore potentials raised In's by 10%, Ga's by 9% and Zn's by 4%. No value here is corrected for that. In five defects' cells with the usual potentials, a cutoff of 600 eV or four k-points moved an element's in r²SCAN by under 1% on average. No larger cell was tried, and no second code has repeated a film.", "lab_check": "Against seven measured couplings of Zn, Ga and O in crystalline oxides and hydroxides, r²SCAN's median miss was 20%, which misses our bar of 15%, LAK's 20% and HSE06's 18%. r²SCAN's were 20 to 26% too small at three Ga, 43% at the one Zn, and up to 17% too large at three O. With semicore potentials, which we tried afterwards, its median miss was 18%. We found none at In or H, or in a film.", "series": "Quadrupole couplings: single H atoms in oxygen vacancies in amorphous In–Ga–Zn oxide (In:Ga:Zn = 2:1:2)", "cell": {"name": "cell 3, site 116", "atoms_with_no_defect": "In28 Ga14 Zn28 O91", "side_Å": 12.62, "film's_density_g/cm³": 6.03}, "charge": "−1", "hydrogen_is": "H on metal", "metals_about_the_vacant_site_in_the_perfect_film": "In3Ga", "atoms_within_4_Å_of_the_defect_or_described_below,_by_their_numbers_in_this_cell,_xyz_in_Å": "the vacant site: -0.36 -1.20 -1.26; H 160: 0.00 0.00 0.00; Ga 41: -1.23 -1.26 -2.55; In 1: -1.11 -1.10 1.04; In 21: 0.73 1.03 -1.40; In 25: 0.98 -2.95 -1.11; Zn 59: 0.81 1.21 1.72; O 120: 1.06 -0.81 2.06; O 79: 2.12 1.50 0.12; O 124: -0.32 -3.08 0.55; O 105: -2.64 0.36 0.32; O 119: -0.52 2.52 0.92; O 101: -1.06 1.86 -1.96; O 113: 1.85 -0.07 -2.83; O 87: -3.11 -0.69 -2.28; O 107: -0.84 0.03 -4.10; O 70: -1.80 -2.63 -3.75; O 84: 1.21 -3.39 -3.06; O 73: -2.91 -2.43 0.40; In 17: -2.33 2.37 -0.32; Zn 57: 2.71 -1.46 1.41; Ga 36: -3.65 -0.95 -0.47; O 82: 2.84 -2.14 -0.49; O 132: -1.59 -0.99 3.01; Zn 45: -1.86 -4.28 -0.13; Zn 69: 3.23 -1.39 -2.21; Zn 46: 0.96 -0.07 -4.70; O 143: 0.53 1.18 3.72", "about_this_form": ["This form is a minimum in r²SCAN, but not in HSE06. Relaxing it in HSE06 in our DFT code led to another structure, with a move of 0.5 Å. All values here, HSE06's included, are at r²SCAN's structure.", "A wider search in r²SCAN has since found a lower form at this site and charge.", "In r²SCAN this form's highest filled level lies over the conduction edge or within 0.3 eV of it, so in a larger cell the band may take its electrons.", "Its H is bonded as at charge +1, and metals nearby trap the two further electrons. Except in Ga-rich films with no In, such forms nearly always lie over their site's form at +1 in HSE06, even with the Fermi level at the conduction edge."], "nuclei": [{"nucleus": "²H of atom 160", "is": "an H on metal", "neighbours_(and_how_many_O_each_metal_has)": "In at 1.88 Å (5 O), In at 1.89 Å (4 O); nearest O at 2.45 and 2.60 Å", "C_Q_MHz": {"r²SCAN": 0.073, "LAK": 0.076, "HSE06": 0.076}, "η": {"r²SCAN": 0.12, "LAK": 0.12, "HSE06": 0.12}}, {"nucleus": "¹⁷O of atom 143", "is": "the most changed O within 4 Å", "neighbours_(and_how_many_O_each_metal_has)": "Zn at 1.93 Å (4 O), Zn at 2.02 Å (4 O), Zn at 2.05 Å (4 O), In at 2.26 Å (5 O)", "from_the_defect_Å": 3.93, "in_the_perfect_film": "Zn at 1.99 Å (4 O), Zn at 2.00 Å (4 O), Zn at 2.10 Å (4 O), In at 2.24 Å (5 O)", "moved_from_there_Å": 0.34, "in_the_perfect_film_in_r²SCAN": {"C_Q_MHz": -3.55, "η": 0.44}, "C_Q_MHz": {"r²SCAN": -2.68, "LAK": -2.45, "HSE06": -2.83}, "η": {"r²SCAN": 0.82, "LAK": 0.9, "HSE06": 0.77}}, {"nucleus": "¹¹⁵In of atom 1", "is": "the nearest metal to an H on metal", "neighbours": "O at 2.03, 2.19, 2.23, 2.33 and 2.42 Å; H at 1.88 Å; nearest metal Ga at 2.96 Å", "from_the_defect_Å": 1.88, "in_the_perfect_film": "O at 2.08, 2.16, 2.19, 2.20, 2.20 and 2.31 Å; nearest metal Ga at 2.90 Å", "moved_from_there_Å": 0.21, "in_the_perfect_film_in_r²SCAN": {"C_Q_MHz": 120, "η": 0.19}, "C_Q_MHz": {"r²SCAN": -177, "LAK": -175, "HSE06": -181}, "η": {"r²SCAN": 0.5, "LAK": 0.51, "HSE06": 0.5}}, {"nucleus": "⁷¹Ga of atom 41", "is": "a metal with a share of the trapped electrons", "neighbours": "O at 1.91, 1.99 and 2.05 Å; nearest metal In at 3.09 Å", "from_the_defect_Å": 1.56, "in_the_perfect_film": "O at 1.82, 1.86, 1.87 and 1.90 Å; nearest metal In at 2.96 Å", "moved_from_there_Å": 0.39, "s_electrons_gained_in_r²SCAN": 0.17, "in_the_perfect_film_in_r²SCAN": {"C_Q_MHz": -11.8, "η": 0.68}, "C_Q_MHz": {"r²SCAN": -24.5, "LAK": -26.4, "HSE06": -25.4}, "η": {"r²SCAN": 0.41, "LAK": 0.39, "HSE06": 0.4}}, {"nucleus": "¹¹⁵In of atom 25", "is": "a metal with a share of the trapped electrons", "neighbours": "O at 2.02, 2.11, 2.12 and 2.19 Å; nearest metal Zn at 2.96 Å", "from_the_defect_Å": 2.21, "in_the_perfect_film": "O at 2.02, 2.11, 2.11, 2.17 and 2.27 Å; nearest metal Zn at 3.02 Å", "moved_from_there_Å": 0.1, "s_electrons_gained_in_r²SCAN": 0.05, "in_the_perfect_film_in_r²SCAN": {"C_Q_MHz": -199, "η": 0.9}, "C_Q_MHz": {"r²SCAN": -257, "LAK": -253, "HSE06": -269}, "η": {"r²SCAN": 0.92, "LAK": 0.93, "HSE06": 0.92}}], "other_atoms_within_4_Å": {"columns": "the atom (and its neighbours), its distance from the defect in Å, C_Q in MHz in the perfect film in r²SCAN, the same here in r²SCAN, LAK and HSE06, and η here in r²SCAN", "rows": ["In 21 (4 O and 1 H, was 5 O) 1.89 -219 184 184 192 0.81", "Zn 59 (4 O) 2.25 27.6 29.0 29.7 29.2 0.35", "O 120 (In2Zn2) 2.45 -3.80 2.21 2.08 2.36 0.60", "O 79 (In3Zn) 2.60 -2.14 -1.61 -1.47 -1.75 0.37", "O 124 (In3Zn) 2.61 -1.44 -1.52 -1.37 -1.57 0.67", "O 105 (In2Ga) 2.68 5.73 5.41 5.06 5.61 0.29", "O 119 (In2Zn) 2.73 4.90 4.33 3.91 4.69 0.42", "O 101 (In3) 2.91 5.69 6.02 5.54 6.32 0.14", "O 113 (In2Zn2) 2.94 -1.48 -1.83 -1.73 -1.91 0.69", "O 87 (Ga2Zn2) 2.98 2.46 2.43 2.29 2.49 0.22", "O 107 (In2GaZn) 3.13 -3.73 -2.70 -2.68 -2.80 0.73", "O 70 (In2GaZn) 3.22 3.05 2.21 2.12 2.30 0.30", "O 84 (In3) 3.25 5.49 5.37 4.90 5.70 0.56", "O 73 (InGaZn2, was InGaZn) 3.28 4.29 3.49 3.20 3.68 0.52", "In 17 (6 O) 3.34 -85 -65 -64 -67 0.85", "Zn 57 (4 O) 3.38 -13.8 -18.3 -18.6 -19.2 0.91", "Ga 36 (4 O) 3.39 26.5 -16.8 -16.9 -17.5 0.99", "O 82 (In2Zn2) 3.43 2.37 2.46 2.35 2.51 0.77", "O 132 (In2Zn) 3.55 4.57 5.15 4.73 5.44 0.28", "Zn 45 (5 O, was 4 O) 3.61 18.2 20.3 20.9 20.6 0.44", "Zn 69 (4 O) 3.73 19.8 18.3 18.7 18.7 0.70", "Zn 46 (4 O) 3.86 -25.9 -31.7 -32.0 -33.2 0.61"]}, "run_times": ["r²SCAN ground state, with core levels and field gradients, in VASP, 2 runs (161 atoms): 564 to 597 s each on 16 vCPUs (AMD EPYC).", "LAK ground state, with core levels and field gradients, in VASP (161 atoms): 724 s on 16 vCPUs (AMD EPYC).", "HSE06 ground state, with core levels and field gradients, in VASP (161 atoms): 2,852 s on 16 vCPUs (AMD EPYC)."]}